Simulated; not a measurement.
{"formula": "LiNbO3", "space_group": "R3c", "property": "point defect", "of": {"defect": "Nb on Li's site"}, "method": {"name": "DD-RSH-CAM supercell at one k-point, with the atoms relaxed from where r²SCAN left them after a search in PBEsol, and corrected for its size, with r²SCAN's changes of energy in a larger supercell of 190 atoms", "program": "VASP 6.6.1, with our DFT code for the band gap and the permittivities, and pydefect 0.10.1 for the correction", "known_error": "This sort of defect wasn't checked systematically, but donors' levels deeper than 0.1 eV were 0.4 eV from measured ones on average, and anion vacancies' 0.2 eV; those tests had no larger supercell and no relaxation in the hybrid."}, "notes": ["Charges from +4 to +2 were calculated, in a supercell of 80 atoms whose images lie 10.3 Å apart. There, at one mean-value k-point, away from Γ, VASP relaxed eleven defect structures with PBEsol, and then, with r²SCAN, the best at each charge that the defect held. A relaxation stops, often at its first step in the second functional, once it is predicted to gain under 4 meV more in the first or 8 meV in the second, and that gain is counted. One that runs out of steps may have up to 50 meV left. The size correction (after Kumagai and Oba) uses a static permittivity of 24 to 39 by axis.", "Where Nb has a partly filled d or f shell, its levels are less sure, since its starting structures and spins are r²SCAN's, and a hybrid too can misplace such a shell.", "Only the nearest neighbours are listed, so longer bonds may be left out.", "The remaining notes are on the crystal's structure and ground state.", "In a wide-gap oxide of Ti, V, Nb, Ta, Mo or W, the gap in r²SCAN is typically 0 to 15% below the measured edge of absorption, by our tests."], "caution": "Some of these results are doubtful; see the notes after them.", "values": {"host_band_gap_eV": 6.21, "stable_charges": null, "transition_levels": [{"charges": "+4/+3", "above_valence_band_eV": 4.36, "below_conduction_band_eV": 1.85}, {"charges": "+3/+2", "above_valence_band_eV": 4.63, "below_conduction_band_eV": 1.58}, {"charges": "+2/+1", "above_valence_band_eV": null, "below_conduction_band_eV": null}, {"charges": "+1/0", "above_valence_band_eV": null, "below_conduction_band_eV": null}], "capture_of_a_carrier": {"charge_before": 3, "captures": "hole", "zero_phonon_line_eV": 4.36, "relaxation_energy_eV": 1.33, "mean_phonon_energy_meV": 79, "huang_rhys_factor": 16.7, "classical_barrier_to_nonradiative_capture_eV": 1.73, "emission_peak_if_radiative_eV": 3.03, "emission_width_at_300_K_eV": 0.8}}, "structure": {"cell": {"a": 5.137, "c": 13.885}, "sites": [["Li", "6a", 0, 0, 0], ["Nb", "6a", 0, 0, 0.2178], ["O", "18b", 0.0448, 0.3436, 0.2808]], "relaxed_in": "r²SCAN", "starting_structure": "a measured one from the Crystallography Open Database"}, "ground_state": {"method": "r²SCAN", "program": "our DFT code", "energy_above_hull_meV_per_atom": 0, "magnetic_order": "none"}, "notes_on_the_results": {"notes": ["VASP then relaxed the perfect cell and three of the defect's structures in DD-RSH-CAM, on the same lattice. The perfect cell's atoms moved by up to 0.04 Å, which gained 0.47 eV, and the defect's structures were given the same moves beforehand. The valence-band top is the perfect cell's highest level, moved by r²SCAN's step from its k-point to the true top. The gap of 6.21 eV is DD-RSH-CAM's by our DFT code on r²SCAN's structure, plus the 0.15 eV by which relaxing widened it at the cell's k-point. DD-RSH-CAM's share of exact exchange falls from 100% at short range to 20% at long range, which is the inverse of the crystal's electronic permittivity, and is half way between at 0.3 Å. Where a band edge is made of d levels whose shell isn't full, DD-RSH-CAM's gap can be far too wide: by 1 to 3 eV in the monoxides from MnO to NiO (Liu et al., 2020, J. Phys.: Condens. Matter 32, 015502). In our tests it is 0.7 eV too wide in TiO₂, whose shell is empty, and in LiCoO₂, whose cobalt has no moment, it is 6.5 eV where HSE06 gives 4.2.", "With r²SCAN, VASP also relaxed the states that are stable or nearly so in a larger supercell, of 190 atoms whose images lie 13.7 Å apart, and corrected them likewise. That changed their energies by +0.12 eV at +4, +0.06 eV at +3 and +0.08 eV at +2. DD-RSH-CAM wasn't run in that cell, and its energies at those charges are given the same changes.", "As the Fermi level rises through the gap, the defect's charge seems to go from +4 to +3, then +2, then +1, then 0. (+4/+3) lies 4.36 eV above the valence-band top and 1.85 eV below the conduction-band bottom. (+3/+2) lies 4.63 eV above the valence-band top and 1.58 eV below the conduction-band bottom. (+2/+1) isn't settled: at a charge of +1, its electron might trap itself in so polar a crystal, and no distortion that would trap it was calculated. (+1/0) isn't settled: at a charge of +1, its electron might trap itself in so polar a crystal, and no distortion that would trap it was calculated. It isn't known whether the defect can turn negative.", "Counting from the valence-band top, the study from r²SCAN's energies, in HSE06's gap of 5.0 eV, has (+4/+3) at 3.75 eV; (+3/+2) at 3.85 eV; (+2/+1) not settled; (+1/0) not settled. That puts (+4/+3) 1.29 eV and (+3/+2) 1.18 eV below HSE06's conduction-band bottom. Not all of that study's levels are settled.", "At a charge of +4, it has 6 O at 1.92 to 2.10 Å, where Li had 6 O at 2.08 to 2.26 Å. At a charge of +3, with one unpaired electron and 82% of the atoms' spin on one Nb, it has 6 O at 1.94 to 2.15 Å, where Li had 6 O at 2.08 to 2.26 Å. At a charge of +2, it has 6 O at 1.95 to 2.20 Å, where Li had 6 O at 2.08 to 2.26 Å, and lies 0.3 Å off the site.", "The defect's own relaxation in DD-RSH-CAM gained 0.17 eV at +4, 0.11 eV at +3 and 0.10 eV at +2.", "At a charge of +3 the defect can capture a hole from the valence-band top, which frees 4.36 eV. The atoms then move, by 1.8 amu^½ Å in mass-weighted distance, and give 1.33 eV to phonons, so the emission peaks at 3.03 eV. Of that relaxation, 0.52 eV is the correction for the cell's size, mostly for the ions' polarisation beyond it. The motion and its forces are only those within the cell. By the forces that set off that motion, the phonons' mean energy is 79 meV, and so the Huang–Rhys factor is 17. That makes the band 0.76 eV wide at half its height in the cold, and 0.80 eV at 300 K. The two states' parabolas cross 1.7 eV up, which is the classical barrier to capture without light. Any error in DD-RSH-CAM's gap passes into these energies. Stiff modes rule the phonons' mean energy, so the Huang–Rhys factor is a lower bound. This hybrid's light wasn't checked against measurement."]}, "run_times": {"this_property": ["Our DFT code, r²SCAN DFPT permittivity and Born charges with their ground state (10 atoms, 108 k-points, 108-point k-mesh for the density and further k-points of its own for the field's response): 11 s on 4 vCPUs (Intel Xeon).", "Our DFT code, RPA@r²SCAN dielectric matrix at one q-point with its ground state (10 atoms, 4 k-points, 950 empty bands, 150 eV screening cutoff): 3 s on 16 vCPUs (AMD EPYC).", "Our DFT code, DD-RSH-CAM single point (10 atoms, 4×4×4 k-mesh): 25 s on 16 vCPUs (AMD EPYC).", "Our DFT code, DD-RSH-CAM's screened stand-in single point with band energies (10 atoms, 4×4×4 k-mesh, bands at 5 k-points): 25 s on 16 vCPUs (AMD EPYC).", "Our DFT code, r²SCAN single point (10 atoms, 108 k-points): 6 s on 4 vCPUs (AMD EPYC).", "Our DFT code, HSE06 single point with band energies (10 atoms, 4×4×4 k-mesh, bands at 5 k-points): 23 s on 16 vCPUs (AMD EPYC).", "Our DFT code, r²SCAN single point with band energies (10 atoms, 6×6×6 k-mesh, bands at 4 k-points): 8 s on 4 vCPUs (AMD EPYC).", "Our DFT code, r²SCAN DFPT Γ-point phonons, permittivity and Born charges with their ground state (10 atoms, 108 k-points, 108-point k-mesh for the density and further k-points of its own for the field's response): 26 s on 4 vCPUs (AMD EPYC 9R45).", "pydefect, finite-size charge corrections, 22 runs: 2 to 4 s each on 4 vCPUs, summing to 57 s.", "Its runs, timed or not, include those on the perfect crystal, and the semilocal search for the defect's structures."]}}